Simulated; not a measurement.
{"formula": "Ba3Ge4", "space_group": "P4_2/mnm", "property": "effective masses", "method": {"name": "r²SCAN without spin–orbit coupling or phonons, as the bare bands' conductivity masses, averaged over each edge's carriers at 300 K", "program": "The DFT code and BoltzTraP2 26.3.1"}, "notes": ["A carrier's mass is the harmonic mean over directions.", "The distance to the next band is the least at one k-point, among the states within 0.1 eV of the edge.", "Spin–orbit coupling splits a degenerate valence top, and can make the holes' density-of-states mass lighter."], "caution": "Some of these results are doubtful; see the notes after them.", "structure": {"cell": {"a": 8.642, "c": 12.122}, "sites": [["Ba", "4d", 0, 0.5, 0.25], ["Ba", "4e", 0, 0, 0.1698], ["Ba", "4f", 0.3385, 0.3385, 0], ["Ge", "8i", 0.0921, 0.698, 0], ["Ge", "8j", 0.1984, 0.1984, 0.3505]], "relaxed_in": "r²SCAN", "starting_structure": "a calculated one from the Materials Project"}, "values": {"electron_mass_mₑ": 0.59, "electron_masses_by_direction_mₑ": {"in the ab plane": 0.48, "along c": 1.1}, "electron_density_of_states_mass_mₑ": 0.71, "effective_density_of_conduction_states_at_300_K_per_cm3": 1.5e+19, "conduction_bottom_at": "Γ", "distance_to_the_next_conduction_band_eV": 0.19, "hole_mass_mₑ": 1.4, "hole_masses_by_direction_mₑ": {"in the ab plane": 1.2, "along c": 2.1}, "hole_density_of_states_mass_mₑ": 4.0, "effective_density_of_valence_states_at_300_K_per_cm3": 2e+20, "valence_top_at": "A", "distance_to_the_next_valence_band_eV": 0.0}, "ground_state": {"method": "r²SCAN", "program": "dft", "energy_above_hull_meV_per_atom": 0, "magnetic_order": "none"}, "notes_on_the_results": {"notes": ["Two bands meet at the valence top, to within 5 meV.", "HSE06 puts the valence top at Z, so the holes' masses may differ from these.", "The gap of these bands, 0.14 eV, is well under HSE06's with spin–orbit coupling, 0.31, so their edges may be other states than the real ones, or have other shapes.", "The remaining notes are on the crystal's structure and ground state.", "In r²SCAN, a gap as narrow as this crystal's is often half the real one, or less."], "on_the_method": {"known_error": "These bands' gap is far from HSE06's, which our tests don't cover, and a light band's mass can then be off by a factor of two or more."}}, "run_times": {"this_property": ["r²SCAN single point with band energies, 6 runs (28 atoms, 36 k-points): from 16 s (bands at 15 k-points) to 2.0 min (bands at 320 k-points) on 16 vCPUs (AMD EPYC), summing to 6.6 min.", "r²SCAN single point with band energies (28 atoms, 36 k-points, bands at 1 k-point): 28 s on 4 vCPUs (AMD EPYC).", "BoltzTraP2, band interpolation and Boltzmann transport (28 atoms, 9 bands, 544 irreducible k-points): 5 s on 4 vCPUs (AMD EPYC).", "Together these used 1.8 vCPU-hours."]}}